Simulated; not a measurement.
{"material": "amorphous SiO₂/largely crystalline HfO₂ with an oxide layer of 50% In and 50% Sn", "family": "dipole layers between amorphous silica and largely crystalline hafnia", "design": {"dopant": "Sn", "codopant": "In", "share": 50}, "added_cations_1e14_per_cm2": {"In": 3.63, "Sn": 3.63}, "method": "Learned potentials made this structure. NEP89 quenched the two films, and PET-MAD relaxed them, and then, with every mass set to 25 u, melted the middle of the stack at 5000 K, held it at 3200 K for 4.5 ps, cooled it to 1400 K in 9 ps and then to 100 K, and relaxed it. r²SCAN at 500 eV (PAW, Γ point, dipole correction) then relaxed it for up to 12 steps, towards 0.12 eV/Å. Atoms tagged 0 stayed where the potentials put them, and those tagged 2 moved as one body. The undoped stacks' and crystalline oxides' values were calculated beforehand in the DFT code, with the same PAW files. A threshold shift is the vacuum step of a blank, which is the same stack with a layer of HfO₂, less this stack's.", "check_against_measurements": "This method missed its check: for six elements, differences between mean shifts were 0.32 V off, where 0.25 was allowed and predicting no change gives 0.44. That supports a large change's direction, and not its size. The other quantities are unchecked. No measured shift was compared for In. No measured shift was compared for Sn.", "limits": "There is no silicon channel, gate metal or fixed charge, and the layer was put at the interface by hand. The potentials have no explicit long-range electrostatics. PET-MAD's energies favour large dipoles more than r²SCAN's do, so it probably exaggerates differences between layers. The slab's free faces can set its gap. The melt's height is fixed by an assumed volume for each oxide, which the added thickness mostly repeats.", "note": "This is one small glass. Its step scatters from glass to glass by 0.6 to 1.2 V, depending on the layer, so only the mean of many is a prediction. A state's shares are as the DFT code divides it among the atoms, and another division would give other shares.", "zero_of_the_shifts": "The blank only adds HfO₂ to HfO₂, which should shift nothing, yet its vacuum step lies 0.26 ± 0.05 V from that of the stack with no layer, for an unknown cause. So the zero of these shifts is unsure by about that much, and those from the blank were mostly more negative than the measured ones. This layer's mean shift is negative from the blank and positive from the stack with no layer, so the calculation doesn't show which way it moves a threshold.", "threshold_shift_of_all_cells_V": {"mean": -0.106, "standard_error": 0.069, "cells": 125, "mean_from_the_stack_with_no_layer": 0.149}, "r2SCAN": {"vacuum_step_hafnia_less_silica_eV": -3.237, "slab_gap_eV": 2.875, "highest_filled_state_shares": {"Si": 0.02, "O": 0.96, "Hf": 0.0, "Sn": 0.0, "In": 0.02}, "lowest_empty_state_shares": {"Si": 0.04, "O": 0.59, "Hf": 0.02, "Sn": 0.21, "In": 0.14}, "threshold_shift_V": 1.095, "largest_force_left_eV_per_angstrom": 0.075, "dopants": {"In": {"effective_coordination_number": 4.02, "oxygen_bond_angstrom": 2.07, "share_of_its_oxygens_on_Si": 0.6, "share_of_its_oxygens_on_Hf": 0.27}, "Sn": {"effective_coordination_number": 4.5, "oxygen_bond_angstrom": 2.001, "share_of_its_oxygens_on_Si": 0.73, "share_of_its_oxygens_on_Hf": 0.07}}, "Si_O_Si_bridges": 36, "oxygens_on_one_Si": 25, "O_O_bonds": 0}, "structure_from_the_learned_potentials": {"cell_angstrom": [10.5, 10.5, 29.0], "elements": "Si Si O O O Si O Si Si O O Si O O Si O O O O O O Si O O Si Si Si Si O O O Si O O O O Si O Si O O O O O Si O O O Si O O Si O Si O O Si O O O Si O Si O O O O O Si O Si O Hf O Hf O O O O O O O O O Hf Hf Hf Hf O O O O O O O Hf Hf Hf O O O O O Hf Hf O O O O Hf O Hf O O O Hf O Hf Hf O Hf O O Hf O O O O Hf Hf Hf O Hf O O O O O Hf O Hf O O O Sn In Sn O Sn In O O Sn O In O O O O O O In O O O O", "tags": "1101001110111000010010110100001001100010000000110111110001011111001110111111111111212121212221121122212222212222121221221212122121211121211112221111111111111111111111", "positions_angstrom": [[7.154, 10.112, 15.438], [6.718, 9.051, 9.463], [6.332, 1.3, 5.074], [1.528, 5.557, 9.214], [5.314, 8.679, 8.281], [4.929, 1.329, 5.928], [6.657, 0.089, 9.996], [7.914, 5.561, 9.414], [0.897, 9.379, 10.84], [9.841, 3.925, 6.801], [7.557, 5.534, 10.96], [1.324, 10.35, 15.325], [0.248, 0.828, 14.665], [1.359, 10.039, 5.32], [8.41, 9.022, 7.268], [3.289, 8.158, 5.501], [5.456, 6.79, 6.297], [9.352, 6.296, 9.047], [3.045, 9.826, 7.513], [9.927, 9.384, 6.839], [6.608, 8.146, 10.793], [8.284, 3.799, 7.263], [0.572, 0.281, 10.025], [1.829, 6.206, 13.025], [10.483, 0.13, 5.966], [6.308, 2.567, 14.712], [7.74, 1.018, 5.848], [6.879, 6.454, 6.992], [4.402, 2.863, 6.008], [0.426, 1.409, 6.836], [0.21, 2.488, 11.434], [3.821, 6.833, 6.28], [3.861, 0.31, 5.237], [8.88, 1.586, 9.72], [3.92, 6.225, 10.204], [8.003, 7.577, 6.663], [0.567, 2.962, 7.227], [3.082, 6.84, 7.758], [10.467, 1.816, 9.933], [7.867, 2.301, 6.835], [8.279, 9.181, 8.86], [9.19, 0.723, 5.095], [6.716, 6.516, 8.611], [3.444, 5.372, 5.653], [4.472, 10.071, 8.287], [1.948, 3.514, 6.653], [10.073, 3.718, 13.69], [4.083, 0.101, 9.742], [2.856, 9.693, 5.883], [3.434, 1.673, 11.718], [6.57, 2.466, 10.85], [3.131, 5.719, 8.893], [0.766, 8.002, 9.935], [3.653, 2.986, 12.637], [8.104, 3.951, 8.854], [0.556, 2.949, 8.845], [3.469, 4.04, 6.603], [2.42, 9.61, 11.388], [7.447, 10.14, 6.63], [0.191, 7.633, 18.068], [7.586, 1.248, 10.679], [0.692, 2.74, 18.318], [1.051, 6.624, 16.976], [0.434, 6.535, 15.524], [3.98, 4.497, 8.108], [5.157, 0.792, 7.461], [2.643, 4.083, 11.611], [8.183, 0.817, 12.142], [3.693, 0.126, 11.295], [7.414, 4.981, 6.567], [0.284, 6.43, 9.834], [0.006, 9.08, 12.163], [6.106, 9.166, 18.456], [9.428, 7.841, 20.335], [7.516, 1.467, 19.792], [6.917, 9.125, 14.187], [9.39, 5.275, 19.776], [7.736, 7.893, 18.156], [2.668, 0.708, 15.743], [0.817, 9.768, 16.801], [4.306, 5.162, 18.544], [9.371, 2.278, 20.233], [2.368, 9.59, 23.918], [5.894, 7.66, 20.174], [2.366, 2.906, 22.392], [2.457, 4.021, 18.467], [5.866, 8.155, 22.398], [9.358, 9.26, 17.815], [4.116, 6.751, 21.912], [6.863, 5.188, 18.939], [9.368, 9.586, 23.922], [7.616, 9.273, 22.105], [2.366, 1.53, 23.864], [5.7, 0.203, 19.719], [4.081, 2.542, 18.15], [4.118, 0.24, 23.489], [2.056, 9.081, 18.344], [7.766, 6.658, 19.785], [2.367, 6.78, 23.867], [0.616, 9.273, 22.102], [0.619, 6.752, 21.911], [4.917, 7.031, 13.08], [0.616, 4.023, 22.099], [5.866, 2.906, 22.392], [7.618, 0.239, 23.49], [2.364, 4.338, 23.919], [7.615, 6.753, 21.911], [2.282, 5.488, 19.972], [4.115, 1.502, 21.908], [7.617, 5.49, 23.491], [0.619, 1.501, 21.906], [9.367, 2.905, 22.392], [6.053, 9.898, 16.63], [5.868, 4.334, 23.921], [5.832, 2.768, 20.174], [4.116, 5.49, 23.493], [7.618, 1.501, 21.907], [3.48, 2.499, 15.585], [0.617, 5.489, 23.49], [9.367, 6.776, 23.865], [0.739, 1.405, 19.78], [4.117, 4.024, 22.104], [2.176, 8.004, 20.142], [9.367, 8.155, 22.396], [0.19, 10.115, 19.166], [4.12, 9.276, 22.101], [9.367, 1.525, 23.861], [4.894, 2.234, 13.911], [2.368, 8.156, 22.395], [4.13, 1.448, 19.818], [0.618, 0.24, 23.488], [8.427, 4.66, 16.599], [3.933, 6.809, 19.658], [9.212, 6.803, 13.586], [5.866, 9.584, 23.926], [2.607, 0.309, 19.252], [9.367, 4.336, 23.919], [2.426, 2.692, 20.272], [5.864, 3.76, 18.101], [7.988, 10.31, 18.844], [0.48, 6.476, 19.852], [5.868, 1.524, 23.859], [7.617, 4.024, 22.102], [5.864, 6.775, 23.867], [3.625, 5.934, 12.105], [9.149, 5.232, 14.853], [0.812, 4.326, 12.287], [8.615, 9.786, 16.077], [0.462, 7.693, 13.584], [9.698, 1.617, 13.191], [1.64, 9.005, 14.474], [4.813, 10.109, 12.315], [5.967, 8.593, 12.588], [4.153, 8.561, 18.534], [6.777, 4.06, 12.006], [4.766, 4.263, 12.514], [2.483, 7.277, 17.291], [5.579, 3.154, 16.089], [10.442, 5.723, 11.246], [0.802, 5.298, 17.912], [2.629, 3.961, 16.505], [9.393, 3.863, 18.166], [7.144, 1.202, 14.995], [2.59, 3.092, 13.885], [7.572, 2.614, 18.193], [7.276, 3.637, 13.971]]}, "structure_after_r2SCAN": {"cell_angstrom": [10.5, 10.5, 29.0], "elements": "Si Si O O O Si O Si Si O O Si O O Si O O O O O O Si O O Si Si Si Si O O O Si O O O O Si O Si O O O O O Si O O O Si O O Si O Si O O Si O O O Si O Si O O O O O Si O Si O Hf O Hf O O O O O O O O O Hf Hf Hf Hf O O O O O O O Hf Hf Hf O O O O O Hf Hf O O O O Hf O Hf O O O Hf O Hf Hf O Hf O O Hf O O O O Hf Hf Hf O Hf O O O O O Hf O Hf O O O Sn In Sn O Sn In O O Sn O In O O O O O O In O O O O", "tags": "1101001110111000010010110100001001100010000000110111110001011111001110111111111111212121212221121122212222212222121221221212122121211121211112221111111111111111111111", "positions_angstrom": [[6.77, 10.006, 15.389], [6.696, 9.022, 9.417], [6.332, 1.3, 5.074], [1.496, 5.53, 9.182], [5.314, 8.679, 8.281], [4.929, 1.329, 5.928], [6.578, 0.067, 9.906], [7.888, 5.542, 9.422], [0.804, 9.354, 10.721], [9.841, 3.925, 6.801], [7.525, 5.472, 10.973], [0.933, 10.2, 15.214], [-0.174, 0.683, 14.61], [1.359, 10.039, 5.32], [8.41, 9.022, 7.268], [3.289, 8.158, 5.501], [5.456, 6.79, 6.297], [9.327, 6.266, 9.069], [3.045, 9.826, 7.513], [9.927, 9.384, 6.839], [6.592, 8.136, 10.766], [8.284, 3.799, 7.263], [0.512, 0.282, 9.959], [1.755, 6.114, 13.089], [10.483, 0.13, 5.966], [5.929, 2.469, 14.62], [7.74, 1.018, 5.848], [6.879, 6.454, 6.992], [4.402, 2.863, 6.008], [0.426, 1.409, 6.836], [0.114, 2.475, 11.404], [3.821, 6.833, 6.28], [3.861, 0.31, 5.237], [8.819, 1.574, 9.686], [3.864, 6.231, 10.198], [8.003, 7.577, 6.663], [0.567, 2.962, 7.227], [3.082, 6.84, 7.758], [10.409, 1.814, 9.89], [7.867, 2.301, 6.835], [8.279, 9.181, 8.86], [9.19, 0.723, 5.095], [6.716, 6.516, 8.611], [3.444, 5.372, 5.653], [4.472, 10.071, 8.287], [1.948, 3.514, 6.653], [9.836, 3.727, 13.572], [4.013, 0.056, 9.734], [2.856, 9.693, 5.883], [3.222, 1.628, 11.613], [6.427, 2.467, 10.669], [3.103, 5.705, 8.872], [0.759, 8.002, 9.788], [3.454, 2.942, 12.514], [8.104, 3.951, 8.854], [0.556, 2.949, 8.845], [3.469, 4.04, 6.603], [2.292, 9.559, 11.364], [7.447, 10.14, 6.63], [-0.238, 7.392, 17.893], [7.466, 1.254, 10.57], [0.155, 2.472, 18.162], [0.66, 6.317, 16.89], [0.21, 6.28, 15.396], [3.98, 4.497, 8.108], [5.157, 0.792, 7.461], [2.516, 4.066, 11.475], [7.966, 0.85, 12.076], [3.553, 0.082, 11.254], [7.414, 4.981, 6.567], [0.276, 6.436, 9.789], [-0.166, 8.987, 11.973], [5.601, 8.929, 18.305], [8.885, 7.592, 20.15], [6.977, 1.208, 19.639], [6.717, 9.019, 14.129], [8.848, 5.02, 19.644], [7.218, 7.634, 17.999], [2.266, 0.603, 15.587], [0.463, 9.573, 16.687], [3.793, 4.854, 18.484], [8.824, 2.031, 20.093], [1.808, 9.31, 23.762], [5.337, 7.378, 19.993], [1.806, 2.626, 22.237], [1.921, 3.761, 18.341], [5.306, 7.875, 22.242], [8.856, 8.979, 17.766], [3.557, 6.472, 21.756], [6.387, 4.943, 18.696], [8.808, 9.307, 23.767], [7.056, 8.994, 21.95], [1.806, 1.25, 23.709], [5.161, -0.023, 19.553], [3.536, 2.26, 17.973], [3.559, -0.039, 23.334], [1.562, 8.859, 18.238], [7.219, 6.399, 19.622], [1.807, 6.501, 23.712], [0.057, 8.994, 21.947], [0.06, 6.473, 21.756], [4.782, 6.992, 13.018], [0.056, 3.744, 21.944], [5.307, 2.627, 22.237], [7.058, -0.04, 23.335], [1.804, 4.059, 23.763], [7.055, 6.474, 21.756], [1.741, 5.222, 19.853], [3.556, 1.223, 21.753], [7.057, 5.21, 23.336], [0.059, 1.222, 21.751], [8.807, 2.626, 22.236], [5.608, 9.691, 16.509], [5.308, 4.055, 23.766], [5.286, 2.52, 20.027], [3.556, 5.21, 23.338], [7.058, 1.222, 21.752], [3.048, 2.394, 15.433], [0.058, 5.21, 23.335], [8.807, 6.497, 23.71], [0.198, 1.162, 19.633], [3.557, 3.744, 21.949], [1.63, 7.754, 20.036], [8.807, 7.876, 22.241], [-0.335, 9.862, 19.056], [3.56, 8.997, 21.946], [8.807, 1.246, 23.705], [4.52, 2.147, 13.804], [1.808, 7.877, 22.24], [3.59, 1.193, 19.658], [0.058, -0.039, 23.333], [8.062, 4.516, 16.412], [3.343, 6.57, 19.428], [8.929, 6.811, 13.531], [5.306, 9.304, 23.771], [2.046, 0.062, 19.192], [8.808, 4.057, 23.764], [1.882, 2.444, 20.124], [5.329, 3.503, 17.993], [7.462, 10.0, 18.819], [-0.054, 6.215, 19.697], [5.308, 1.244, 23.704], [7.058, 3.744, 21.947], [5.304, 6.496, 23.712], [3.501, 5.88, 12.067], [8.856, 5.19, 14.737], [0.733, 4.286, 12.289], [8.198, 9.736, 16.12], [0.23, 7.551, 13.327], [9.494, 1.642, 13.088], [1.283, 8.872, 14.361], [4.664, 10.094, 12.306], [5.809, 8.554, 12.492], [3.628, 8.424, 18.396], [6.61, 3.991, 11.912], [4.606, 4.197, 12.483], [2.087, 6.861, 17.442], [5.124, 3.054, 15.973], [10.497, 5.852, 11.293], [0.259, 5.022, 17.815], [2.135, 3.805, 16.381], [8.848, 3.617, 18.001], [6.678, 1.089, 14.992], [2.264, 3.079, 13.692], [7.047, 2.346, 18.036], [6.965, 3.476, 13.904]]}, "run_times": ["melt and quench of 2 cells with the learned potential PET-MAD, 64 runs (166 atoms): 2,500 to 6,075 s each on 4 vCPUs (AMD EPYC, Intel Xeon).", "r²SCAN relaxation, 127 runs (166 atoms): 131 to 1,155 s each on 16 vCPUs (AMD EPYC, Intel Xeon).", "HSE06 single point, 4 runs (166 atoms): 437 to 1,219 s each on 16 vCPUs (AMD EPYC, Intel Xeon)."]}